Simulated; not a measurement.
{"formula": "CoTiO3", "space_group": "R-3", "property": "relaxed structure and ground state", "method": {"name": "MS2", "program": "VASP 6.6.1", "in_general": "The crystal is relaxed with density functional theory in VASP, a plane-wave PAW code, using MS2, a meta-GGA functional, with spin. DFT starts from a learned potential's guess (PET-MAD or PET-OMat) where that lies near the starting structure, and from the starting structure too where the guess goes far. A few collinear magnetic orders are tried wherever a moment survives, and the relaxation keeps the starting symmetry unless such an order lowers it. All this is at 0 K, for perfectly ordered crystals, without zero-point energy, spin–orbit coupling, a Hubbard U or long-range dispersion forces. VASP gives the energies, forces and stresses, and our own optimiser moves the atoms and the cell, with the stress corrected for the finite cutoff. In our tests, runs on one structure settled in states up to 0.17 eV per atom apart, and volumes were up to 8% too small."}, "structure": {"cell": {"a": 5.062, "c": 13.791}, "sites": [["Co", "6c", 0, 0, 0.1435], ["Ti", "6c", 0, 0, 0.3547], ["O", "18f", 0.0191, 0.3707, 0.9202]], "relaxed_in": "MS2", "starting_structure": "a measured one from the Crystallography Open Database", "before_relaxation": {"space_group": "R-3", "cell": {"a": 5.065, "c": 13.92}, "sites": [["Co", "6c", 0, 0, 0.1451], ["Ti", "6c", 0, 0, 0.3535], ["O", "18f", 0.0203, 0.3777, 0.9217]]}}, "values": {"volume_Å3_per_atom": 10.2, "density_g_per_cm3": 5.04, "formation_energy_eV_per_atom": -2.348, "band_gap_eV": 1.89, "least_direct_gap_eV": 1.92, "magnetic_order": "antiferromagnetic", "net_spin_moment_μB_per_formula_unit": 0.0, "largest_atomic_spin_moment_μB": 2.48}, "measured": ["Measured at an unlisted temperature: a = 5.065 Å and c = 13.920 Å (Newnham et al., Acta Crystallographica 17, 240, 1964; COD 2310633). The relaxed volume is 1.0% smaller. In the measured cell, the relaxed fractional coordinates put every atom within 0.04 Å of its measured place."], "notes_on_the_results": {"notes": ["Relaxed CoTiO₃: space group R-3, 10 atoms in the primitive cell, 10.20 Å³ per atom, 5.04 g/cm³", "Neighbours: Co has 6 O (3 at 2.03 and 3 at 2.17 Å) [CoO₆ octahedron, angles 76 to 103°]. Ti has 6 O (3 at 1.88 and 3 at 2.08 Å) [TiO₆ octahedron, uneven bonds, angles 80 to 103°]. O has 2 Ti at 1.88 and 2.08 Å and 2 Co at 2.03 and 2.17 Å. The shortest Co–Ti distance is 2.91 Å, Ti–Ti 2.98 Å and Co–Co 2.99 Å.", "Formation energy: −2.348 eV per atom, from ferromagnetic fcc Co (space group Fm-3m, not its usual form), hcp Ti (space group P6_3/mmc) and O₂ molecules.", "Magnetism: antiferromagnetic, with no net moment. Spins are parallel out to 2.99 Å, and opposed in all of the Co–Co pairs at 3.96 Å and in none at 5.06 Å. The moments within atomic spheres, whose radii are about 0.4 of each atom's shortest bond and so grow with it, are Co ±2.48, Ti ±0.05, O ±0.05 μB.", "This is the lowest state found from 11 collinear starts. On the structure relaxed from parallel spins, rougher runs with fewer k-points give the states these energies in meV per Co, by the share of Co–Co pairs that are opposed: this order (none at 2.99 Å and all at 3.96 Å), −6.6; 1/3 at 2.99 Å and none at 3.96 Å, −2.0; parallel, 0; 1/3 at 2.99 Å and all at 3.96 Å, +1.0; all at 2.99 Å and all at 3.96 Å, +5.6. With the full k-points, and relaxed only where that promised a gain, this state lies 7.8 meV per Co below parallel spins. Relaxing this order promised next to no gain, so its structure is the one to which the parallel start relaxed. The list leaves out further states, from +2.1 up.", "Band gap (MS2): 1.89 eV, indirect. The least direct gap is 1.92 eV. That is in the zone of the magnetic cell, which is twice as large as the crystal's primitive cell and folds its bands."]}, "run_times": {"this_calculation": ["VASP, MS2 single point, 7 runs (light settings): from 96 s (10 atoms, 50 k-points) to 8.3 min (20 atoms, 25 k-points, spin-polarised) on 4 vCPUs (AMD EPYC), summing to 32 min.", "VASP, MS2 single point, 9 runs: from 3.4 min (10 atoms, 448 k-points) to 36 min (40 atoms, 16 k-points, spin-polarised, light settings) on 16 vCPUs, summing to 2.5 h.", "The learned potential PET-OMat, finite-difference Hessian to precondition DFT's relaxation, 3 runs (10 atoms): 8 to 12 s each on 4 vCPUs (AMD EPYC), summing to 30 s.", "VASP, MS2 relaxation, 3 runs (10 atoms): from 6.4 min (4×4×4 k-mesh, 7 steps) to 8.8 min (4×4×4 k-mesh, spin-polarised, 4 steps) on 16 vCPUs, summing to 22 min.", "VASP, MS2 single point with band energies (20 atoms, 108 k-points, bands at 65 k-points, spin-polarised): 24 min on 16 vCPUs (Intel Xeon).", "Together these used 55 vCPU-hours."]}}